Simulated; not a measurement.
{"material": "amorphous Ga₂O₃", "defect": "interstitial O", "method": "These results are calculated by density functional theory, in the hybrid HSE06 unless a key names another functional. The film is modelled by 6 periodic cells, with no surface, which were chosen from 8 for a low energy and a wide gap. First the learned potential PET-MAD-S 1.6 quenched them from the melt at about 50 K/ps, with springs to keep hot anions from pairing. r²SCAN then aged each by keeping whichever of over 100 local disturbances lowered it, and r²SCAN+rVV10 relaxed it to zero stress. Plain r²SCAN then relaxed its atoms once more. Each site is a random hollow of a cell. The film only relaxes about the defect, and isn't melted or annealed with it. The search can move the defect by a bond or more, and to another place at each charge. Our plane-wave PAW DFT code relaxed each charge at fixed volume and spin, first in r²SCAN (500 eV) from distorted starts and from the neighbouring charges' structures, and then in HSE06 (450 eV) from the best of those, at the k-point (¼, ¼, ¼), with Γ too for the band edges. Spin–orbit coupling and zero-point motion are left out. Charged cells have Kumagai and Oba's correction, and vertical levels that of Gake et al., both in our own code, with the film's dielectric constants from perturbation theory in r²SCAN, at Γ in one to three of its cells.", "known_error": "In our tests, mostly on vacancies, H and main-group guests in oxides and nitrides, a site's thermodynamic level in HSE06 moved by 0.05 eV in VASP at the same structures (root mean square), by 0.2 in a cell four times as large, and by 0.2 with 60% more starts, which moved a mean of six sites by 0.1. Most hardly moved, and a few by 1 eV or more. Those starts moved HSE06's vertical levels by 0.4 eV, and formation energies in both HSE06 and r²SCAN by 0.2, apart from two sites in Si₃N₄. Where we compared them, HSE06's gaps of such cells lay from about 1.5 eV under measured ones (SiO₂ and AlN) to about 1 over (Nb₂O₅), so whether a level near an edge is in a real film's gap isn't settled.", "check_against_measurements": "In HSE06, eleven vertical levels in amorphous oxides were 0.9 eV from measured absorption, photoemission and detrapping energies (root mean square), which misses our bar of 0.6, though an absorption also has the attraction that these leave out. The error in a change was 1.2 eV, against 2.1 for predicting none. HSE06's thermodynamic levels in two silicate glasses failed against redox potentials in melts: under 80% of pairs were in order, and changes were worse than predicting none. A melt compensates each charge and these cells don't, and the errors follow the defect's charge, by about 1 eV for each unit.", "definitions": "A level is the Fermi level at which two relaxed charges are equal in energy, whatever barrier lies between them. A vertical level keeps the atoms of its first charge, and has no attraction between electron and hole. Each method's edges are its own highest filled and lowest empty levels of the same cell with nothing added. They can be tail states, and they and the film's own traps can lie on the miscoordinated atoms that a fast quench leaves. U is the level at which a charge gains an electron less that at which it loses one. It is given only at sites where every carrier is on or beside the defect, so its mean needn't be the difference of the mean levels. A carrier counts as spread if under about half of it lies in a sphere of 15 atoms' volume. So small a cell can't hold a shallow, hydrogen-like state. A state with no unpaired electron is spin-restricted. Each method has its own state of each charge, which is the lowest that it found, except that one with a spread carrier has to be 0.7 eV lower to count, and one with a carrier trapped elsewhere 0.5 eV. Charges that weren't tried can be lower, as the film itself can trap further carriers. A bond is any contact within 0.45 Å of the covalent radii's sum that no third atom bridges at over 80°. Formation energies have the Fermi level at the method's own valence edge, and exchange atoms with O₂ molecules. They leave out what the glass itself gained, where undoing the defect shows a gain. An atom's spin or share is that in its Voronoi cell.", "charges_tried": ["+1", "0", "−1", "−2"], "site": "6 of 6", "place_angstrom": [4.29, 5.92, 4.12], "the_host_cells_atoms_by_number_of_bonds_in_r2scan": {"Ga": {"4": 22, "5": 18, "6": 2}, "O": {"2": 3, "3": 56, "4": 4}}, "structure_before_relaxing_made_from_the_r2scan_host": {"lattice_angstrom": [[10.767, -0.296, 0.068], [-0.297, 10.896, -0.041], [0.068, -0.041, 10.843]], "positions_angstrom": {"Ga1": [1.14, 9.29, 4.59], "Ga2": [8.13, 7.17, 9.25], "Ga3": [4.79, 4.86, 0.23], "Ga4": [2.76, 0.01, 2.78], "Ga5": [1.93, 0.48, 8.75], "Ga6": [10.46, 2.01, 8.88], "Ga7": [9.62, 10.47, 2.36], "Ga8": [2.63, 6.65, 9.75], "Ga9": [4.43, 1.13, 6.6], "Ga10": [5.37, 4.27, 3.19], "Ga11": [-0.05, 8.77, 7.74], "Ga12": [5.37, 4.88, 6.39], "Ga13": [1.69, 6.55, 6.71], "Ga14": [8.33, 4.07, 7.97], "Ga15": [5.57, 1.28, 2.25], "Ga16": [6.08, 7.31, 3.98], "Ga17": [6.95, 11.04, 4.67], "Ga18": [4.02, 10.32, 0.0], "Ga19": [9.45, 6.31, 5.85], "Ga20": [8.25, 4.19, 0.0], "Ga21": [6.28, 8.05, 6.69], "Ga22": [5.65, 3.15, 8.64], "Ga23": [2.65, 7.14, 3.75], "Ga24": [8.39, 2.48, 2.87], "Ga25": [3.41, 2.12, 11.18], "Ga26": [9.33, 2.96, 5.45], "Ga27": [10.01, 5.32, 2.82], "Ga28": [4.48, 9.49, 4.92], "Ga29": [5.53, 7.92, 10.11], "Ga30": [7.33, 6.42, 1.52], "Ga31": [8.85, 9.33, 5.57], "Ga32": [0.51, 1.8, 3.92], "Ga33": [7.67, 0.89, 7.79], "Ga34": [1.18, 8.7, 1.13], "Ga35": [2.63, 3.78, 7.97], "Ga36": [0.85, 4.3, 10.81], "Ga37": [6.8, 9.46, 1.71], "Ga38": [7.45, 1.35, 10.71], "Ga39": [3.2, 9.1, 7.88], "Ga40": [9.34, 10.01, 10.29], "Ga41": [2.76, 3.79, 5.13], "Ga42": [2.18, 4.18, 2.38], "O43": [0.66, 10.89, 3.37], "O44": [6.39, 8.95, 4.95], "O45": [4.17, 9.08, 9.45], "O46": [4.62, 4.16, 4.86], "O47": [1.85, 3.05, 0.83], "O48": [8.11, 0.2, 9.44], "O49": [8.92, 5.49, 1.32], "O50": [6.5, -0.11, 2.95], "O51": [2.04, 2.83, 3.69], "O52": [9.03, 2.27, 7.66], "O53": [2.38, 5.37, 3.85], "O54": [0.07, 2.28, 5.57], "O55": [6.5, 7.65, 8.47], "O56": [3.31, 2.58, 6.48], "O57": [-0.04, 7.01, 7.15], "O58": [5.67, 0.92, 0.41], "O59": [4.03, 4.42, 1.88], "O60": [1.33, 8.23, 2.96], "O61": [5.92, 6.48, 5.75], "O62": [3.74, 1.43, 2.11], "O63": [6.7, 3.9, 7.17], "O64": [8.67, 10.06, 3.92], "O65": [8.17, 10.5, 0.97], "O66": [7.73, 10.59, 6.42], "O67": [5.39, 0.42, 5.21], "O68": [0.04, 0.58, 9.38], "O69": [8.01, 1.86, 4.66], "O70": [8.22, 2.55, 1.02], "O71": [10.43, 9.47, 0.98], "O72": [10.1, 3.4, 10.07], "O73": [6.35, 2.79, 2.83], "O74": [1.39, 9.46, 8.58], "O75": [2.65, 9.86, 1.26], "O76": [4.5, 3.23, 10.19], "O77": [6.45, 5.7, 3.11], "O78": [9.35, 8.56, 9.07], "O79": [8.32, 7.74, 6.36], "O80": [4.35, 6.46, 10.46], "O81": [1.32, 7.36, -0.02], "O82": [1.92, 4.76, 6.51], "O83": [9.19, 4.58, 6.39], "O84": [7.26, 7.95, 2.61], "O85": [0.71, 5.12, 1.68], "O86": [3.22, 0.03, 7.41], "O87": [4.56, 8.86, 6.66], "O88": [2.82, 10.2, 4.4], "O89": [4.4, 4.49, 7.96], "O90": [2.01, 4.9, 9.48], "O91": [1.53, 2.37, 8.52], "O92": [10.02, 1.42, 2.63], "O93": [5.3, 9.14, 0.75], "O94": [4.32, 7.93, 3.7], "O95": [5.84, 1.42, 7.87], "O96": [7.25, 7.6, 0.01], "O97": [9.37, 3.82, 3.69], "O98": [3.19, 0.66, 10.14], "O99": [7.31, 2.98, 9.57], "O100": [10.65, 9.31, 6.05], "O101": [2.78, 7.21, 8.01], "O102": [6.56, 5.01, 0.49], "O103": [8.53, 5.39, 9.23], "O104": [2.04, 7.79, 5.41], "O105": [9.96, 6.56, 4.15], "O106": [4.29, 5.92, 4.12]}}, "gap_in_hse06_ev": 3.7, "gap_in_r2scan_ev": 2.48, "levels": [{"charges": "+1/0", "above_valence_edge_in_hse06_ev": 1.96, "below_conduction_edge_in_hse06_ev": 1.73, "above_valence_edge_in_r2scan_ev": 1.03}, {"charges": "0/−1", "above_valence_edge_in_hse06_ev": 2.35, "below_conduction_edge_in_hse06_ev": 1.34, "above_valence_edge_in_r2scan_ev": 1.26, "notes_on_hse06": ["Here neither charge is the lowest anywhere in the gap."]}, {"charges": "−1/−2", "above_valence_edge_in_hse06_ev": 1.53, "below_conduction_edge_in_hse06_ev": 2.17, "above_valence_edge_in_r2scan_ev": 0.71}, {"charges": "0/−2", "above_valence_edge_in_hse06_ev": 1.94, "below_conduction_edge_in_hse06_ev": 1.75, "above_valence_edge_in_r2scan_ev": 0.98}, {"charges": "+1/−2", "above_valence_edge_in_hse06_ev": 1.95, "below_conduction_edge_in_hse06_ev": 1.75, "above_valence_edge_in_r2scan_ev": 1.0}], "vertical_levels": [{"from_charge": "+1", "to_charge": "0", "above_valence_edge_in_hse06_ev": 4.38, "below_conduction_edge_in_hse06_ev": -0.69, "notes_on_hse06": ["Here it lies within the conduction band."]}, {"from_charge": "0", "to_charge": "+1", "above_valence_edge_in_hse06_ev": -0.18, "below_conduction_edge_in_hse06_ev": 3.88, "notes_on_hse06": ["Here it lies within the valence band."]}, {"from_charge": "−1", "to_charge": "−2", "above_valence_edge_in_hse06_ev": 3.95, "below_conduction_edge_in_hse06_ev": -0.25, "notes_on_hse06": ["Here it lies within the conduction band."]}, {"from_charge": "−2", "to_charge": "−1", "above_valence_edge_in_hse06_ev": 0.25, "below_conduction_edge_in_hse06_ev": 3.45}], "u_by_charge_in_hse06_ev": {"0": 0.39, "−1": -0.82}, "states_in_hse06": [{"charge": "+1", "unpaired_electrons": 1, "carriers": "on or beside the defect", "lowest_of_the_charges_tried_at_fermi_levels": "below 1.95 eV", "formation_energy_in_hse06_ev": -0.47, "formation_energy_in_r2scan_ev": 0.29, "correction_included_in_hse06_ev": 0.2, "bonds_of_the_added_O": "O at 1.29, Ga at 2.12 Å", "O_atoms_that_moved_over_1.2_angstrom_and_may_have_moved_the_defect": 1, "new_bonds_between_anions": ["O94–O106 at 1.29 Å"], "atoms_with_most_spin": [{"atom": "O106", "spin": 0.54}, {"atom": "O94", "spin": 0.44, "from_the_added_atom_angstrom": 1.3, "bonds": "O at 1.29, Ga at 2.02 Å"}], "other_minima": [{"uncorrected_energy_over_this_in_hse06_ev": 0.13, "unpaired_electrons": 1}], "unpaired_electrons_tried_in_either_method": [1, 3], "starts": {"HSE06": 2, "r²SCAN": 27}, "largest_force_ev_per_angstrom": 0.026, "relaxed_positions_of_atoms_that_moved_over_0.15_angstrom": {"Ga1": [1.15, 9.44, 4.63], "Ga10": [5.51, 4.37, 3.2], "Ga16": [6.75, 7.22, 4.25], "Ga19": [9.65, 6.19, 5.74], "Ga21": [5.92, 8.06, 6.77], "Ga23": [1.59, 6.87, 3.78], "Ga27": [10.03, 5.05, 2.68], "Ga39": [3.13, 9.19, 7.98], "O44": [6.27, 8.91, 5.04], "O60": [1.04, 8.41, 2.96], "O77": [6.86, 5.6, 3.28], "O79": [8.39, 7.51, 5.49], "O84": [7.46, 7.95, 2.61], "O87": [4.29, 8.84, 6.6], "O94": [3.97, 8.1, 3.59], "O104": [1.88, 7.79, 5.37], "O105": [10.54, 6.06, 4.14], "O106": [4.86, 7.22, 3.3]}}, {"charge": "0", "unpaired_electrons": 0, "carriers": "on or beside the defect", "formation_energy_in_hse06_ev": 1.49, "formation_energy_in_r2scan_ev": 1.32, "bonds_of_the_added_O": "O at 1.43, Ga at 1.89, Ga at 1.97 Å", "O_atoms_that_moved_over_1.2_angstrom_and_may_have_moved_the_defect": 2, "new_bonds_between_anions": ["O94–O106 at 1.43 Å"], "other_minima": [{"uncorrected_energy_over_this_in_hse06_ev": 0.25, "unpaired_electrons": 0}], "unpaired_electrons_tried_in_either_method": [0, 2], "starts": {"HSE06": 3, "r²SCAN": 28}, "largest_force_ev_per_angstrom": 0.024, "relaxed_positions_of_atoms_that_moved_over_0.15_angstrom": {"Ga16": [6.32, 7.3, 4.03], "Ga23": [2.27, 6.95, 3.6], "O51": [2.09, 2.68, 3.68], "O53": [2.06, 5.18, 3.88], "O60": [1.11, 8.24, 2.92], "O94": [3.85, 7.28, 2.74], "O106": [4.67, 8.1, 3.57]}}, {"charge": "−1", "unpaired_electrons": 1, "carriers": "on or beside the defect", "formation_energy_in_hse06_ev": 3.85, "formation_energy_in_r2scan_ev": 2.58, "correction_included_in_hse06_ev": 0.08, "bonds_of_the_added_O": "Ga at 2.05, Ga at 2.12 Å", "O_atoms_that_moved_over_1.2_angstrom_and_may_have_moved_the_defect": 1, "atoms_with_most_spin": [{"atom": "O106", "spin": 0.88}], "unpaired_electrons_tried_in_either_method": [1], "starts": {"HSE06": 2, "r²SCAN": 29}, "largest_force_ev_per_angstrom": 0.016, "relaxed_positions_of_atoms_that_moved_over_0.15_angstrom": {"Ga1": [1.17, 9.15, 4.52], "Ga3": [4.65, 5.03, 0.4], "Ga23": [2.78, 7.05, 3.41], "Ga25": [3.51, 2.21, 11.24], "O59": [4.1, 4.0, 1.93], "O63": [6.7, 4.05, 7.28], "O76": [4.5, 3.39, 10.22], "O80": [4.41, 6.47, 10.15], "O81": [1.27, 7.37, -0.18], "O104": [2.09, 7.67, 5.2], "O106": [3.46, 6.25, 1.66]}}, {"charge": "−2", "unpaired_electrons": 0, "lowest_of_the_charges_tried_at_fermi_levels": "above 1.95 eV", "formation_energy_in_hse06_ev": 5.38, "formation_energy_in_r2scan_ev": 3.29, "correction_included_in_hse06_ev": 0.35, "bonds_of_the_added_O": "Ga at 1.81, Ga at 1.85, Ga at 2.03 Å", "O_atoms_that_moved_over_1.2_angstrom_and_may_have_moved_the_defect": 2, "other_minima": [{"uncorrected_energy_over_this_in_hse06_ev": 0.41, "unpaired_electrons": 0}], "unpaired_electrons_tried_in_either_method": [0], "starts": {"HSE06": 2, "r²SCAN": 13}, "largest_force_ev_per_angstrom": 0.031, "relaxed_positions_of_atoms_that_moved_over_0.15_angstrom": {"Ga4": [3.02, -0.16, 2.8], "Ga15": [5.47, 1.15, 2.45], "Ga24": [8.27, 2.25, 2.91], "Ga28": [4.49, 9.59, 4.72], "Ga37": [6.69, 9.65, 1.84], "O50": [7.19, 0.37, 2.9], "O64": [8.79, 9.94, 3.96], "O69": [8.02, 1.91, 4.83], "O84": [7.1, 8.01, 2.55], "O88": [2.72, 10.24, 4.59], "O93": [5.43, 9.22, 0.6], "O94": [4.62, 10.31, 2.9], "O106": [4.27, 7.79, 3.78]}}]}